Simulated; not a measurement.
{"material": "amorphous Zn₀.₉Hf₀.₁O₀.₆₇N₀.₂₉ on Si", "family": "amorphous insulators on silicon, germanium and other cubic channels", "design": {"channel": "Si", "host": "Zn", "guest": "Hf", "share": 0.1, "nitrogen": 0.3}, "what": "one periodic stack of amorphous Zn₀.₉Hf₀.₁O₀.₆₇N₀.₂₉ and Si(001), with two interfaces", "formula": "Hf8Zn73N28O63Si88", "method": "A stack is periodic, with two abrupt interfaces on Si(001), and has no native oxide, interlayer, hydrogen or fixed charge. The insulator has just enough extra anions to take the electrons of the faces' cut bonds. The insulator was melted and quenched between the faces by the learned potential PET-MAD, with every mass set to 25 u, under restraints that keep the channel whole, its back bonds free of anions, the anions apart and the film unpolarised. Then r²SCAN relaxed it for up to about eight steps at one k-point, with the channel's inner planes held, and lined up the two sides by the potentials at their atoms. The insulator's edges are medians over 6 cells of the glass alone, which PET-MAD quenched and r²SCAN relaxed. They are from PBE0 with 1/ε∞ of exact exchange, in one snapshot of PET-MAD's zero-point and 300 K vibrations. The channel's edges are HSE06's at r²SCAN's lattice, with the valence edge raised as spin–orbit coupling raises r²SCAN's. The code is our DFT code, but for the channel's lattice and spin–orbit shift and the glass's ε∞, which are VASP's.", "check_against_measurements": {"summary": "This method failed its check, against internal photoemission from one group on 12 channels and photoemission from seven groups on silicon. Between channels, a change in the insulator's conduction edge over the channel's valence edge was 0.68 eV off (root mean square), where 0.5 was allowed and predicting no change gives 0.70. A change of insulator was 0.69 eV off for electrons, against 0.64, and 0.87 for holes, against 0.92. Without silica, both were about twice as far off as predicting no change. Against internal photoemission, the conduction edges of insulators other than silica lay 0.5 eV too low on silicon, on average, and 0.5 eV too high on germanium. Barriers for holes were 0.7 eV too high on average, and Al₂O₃'s and HfO₂'s on silicon 0.9 to 2.3 eV too high. Nine of the alloy channels weren't compared, SiGe among them. The channel's gap, which the barrier for electrons subtracts, is unchecked, as are the density, the permittivity and the bonds.", "properties": {}}, "caveats": ["The potential feels no long-range field, and it sets where the ions near the interface end up, and so the interface's dipole. Melting eight pairs again in r²SCAN moved their mean barriers by up to 0.7 eV, and the standard errors leave that out.", "A stack has a gap if r²SCAN gives it over 0.3 eV at its one k-point. The others are averaged in, and the mean is unsound if they are the majority.", "By our own rule, a cell is partly crystallised if its cations' strongest Bragg peak is over half a perfect crystal's. Glassy ones have 0.15 to 0.4 of it, and some lie between.", "The hybrid's gaps of these glasses can miss those of real films by about 2 eV either way. Silica's is 9.9 eV against a measured 8.9 (Afanas'ev and Stesmans, 2000)."], "this_stack": {"electron_barrier_ev": null, "hole_barrier_ev": null, "r2scan_gap_at_one_k_point_ev": 0.03}, "mean_of_all_stacks": {"electron_barrier_ev": null, "hole_barrier_ev": null, "percent_with_a_gap": 0.0}, "partly_crystallised": false, "strongest_bragg_peak_of_the_cations": 0.163, "mean_atom_of_the_channel_faces": {"bonds_to_insulator_anions": 2.0, "bonds_to_insulator_cations": 0.062, "bonds_along_the_face": 0.0, "share_with_under_four_bonds": 0.0}, "largest_force_left_ev_angstrom": 0.446, "quench_ps": 14.7, "structure_from_learned_potential": {"lattice_angstrom": [[10.88, 0.0, 0.0], [0.0, 10.88, 0.0], [0.0, 0.0, 34.858]], "sites_fractional": [["Si", 0.0138, 0.0123, 0.3902], ["Si", 0.2208, 0.2144, 0.3917], ["Si", 0.9928, 0.4736, 0.3961], ["Si", 0.2709, 0.7731, 0.3886], ["Si", 0.4751, 0.9863, 0.3937], ["Si", 0.7758, 0.2657, 0.3866], ["Si", 0.5075, 0.5245, 0.3932], ["Si", 0.7148, 0.7354, 0.4025], ["Si", 0.1249, 0.3697, 0.3529], ["Si", 0.3711, 0.1227, 0.3517], ["Si", 0.1215, 0.8728, 0.351], ["Si", 0.3783, 0.6298, 0.35], ["Si", 0.6165, 0.374, 0.3543], ["Si", 0.8794, 0.1224, 0.349], ["Si", 0.622, 0.873, 0.356], ["Si", 0.8766, 0.6307, 0.3603], ["Si", 0.0022, 0.2509, 0.3113], ["Si", 0.2482, 0.998, 0.3121], ["Si", 0.9945, 0.7458, 0.3144], ["Si", 0.2499, 0.4981, 0.3136], ["Si", 0.4972, 0.2495, 0.3133], ["Si", 0.7472, 0.9956, 0.3138], ["Si", 0.5034, 0.7543, 0.3121], ["Si", 0.7505, 0.504, 0.3164], ["Si", 0.125, 0.125, 0.2731], ["Si", 0.375, 0.375, 0.2731], ["Si", 0.125, 0.625, 0.2731], ["Si", 0.375, 0.875, 0.2731], ["Si", 0.625, 0.125, 0.2731], ["Si", 0.875, 0.375, 0.2731], ["Si", 0.625, 0.625, 0.2731], ["Si", 0.875, 0.875, 0.2731], ["Si", 0.0, 0.0, 0.2341], ["Si", 0.25, 0.25, 0.2341], ["Si", 0.0, 0.5, 0.2341], ["Si", 0.25, 0.75, 0.2341], ["Si", 0.5, 0.0, 0.2341], ["Si", 0.75, 0.25, 0.2341], ["Si", 0.5, 0.5, 0.2341], ["Si", 0.75, 0.75, 0.2341], ["Si", 0.125, 0.375, 0.1951], ["Si", 0.375, 0.125, 0.1951], ["Si", 0.125, 0.875, 0.1951], ["Si", 0.375, 0.625, 0.1951], ["Si", 0.625, 0.375, 0.1951], ["Si", 0.875, 0.125, 0.1951], ["Si", 0.625, 0.875, 0.1951], ["Si", 0.875, 0.625, 0.1951], ["Si", 0.0, 0.25, 0.1561], ["Si", 0.25, 0.0, 0.1561], ["Si", 0.0, 0.75, 0.1561], ["Si", 0.25, 0.5, 0.1561], ["Si", 0.5, 0.25, 0.1561], ["Si", 0.75, 0.0, 0.1561], ["Si", 0.5, 0.75, 0.1561], ["Si", 0.75, 0.5, 0.1561], ["Si", 0.125, 0.125, 0.117], ["Si", 0.375, 0.375, 0.117], ["Si", 0.125, 0.625, 0.117], ["Si", 0.375, 0.875, 0.117], ["Si", 0.625, 0.125, 0.117], ["Si", 0.875, 0.375, 0.117], ["Si", 0.625, 0.625, 0.117], ["Si", 0.875, 0.875, 0.117], ["Si", 0.9988, 0.0024, 0.0771], ["Si", 0.2482, 0.2524, 0.0764], ["Si", 0.997, 0.5056, 0.0767], ["Si", 0.2464, 0.7527, 0.0779], ["Si", 0.4978, 0.0015, 0.0774], ["Si", 0.7495, 0.2527, 0.0794], ["Si", 0.4965, 0.5033, 0.0778], ["Si", 0.7479, 0.7525, 0.0764], ["Si", 0.1223, 0.3794, 0.0378], ["Si", 0.3776, 0.1308, 0.0373], ["Si", 0.1293, 0.8848, 0.0376], ["Si", 0.3639, 0.6207, 0.039], ["Si", 0.6294, 0.3825, 0.0409], ["Si", 0.8726, 0.1308, 0.0397], ["Si", 0.6196, 0.8744, 0.0371], ["Si", 0.8746, 0.6361, 0.0351], ["Si", 0.978, 0.2743, 0.9999], ["Si", 0.2772, 0.9858, 0.9977], ["Si", 0.0256, 0.7457, 0.9971], ["Si", 0.221, 0.5198, 0.995], ["Si", 0.5257, 0.2438, 0.0017], ["Si", 0.7243, 0.0297, 0.002], ["Si", 0.4697, 0.7607, 0.0009], ["Si", 0.7701, 0.4821, 0.9992], ["Zn", 0.867, 0.8486, 0.8023], ["O", 0.6237, 0.1359, 0.9884], ["N", 0.5722, 0.2479, 0.5043], ["Zn", 0.2344, 0.2905, 0.7494], ["Zn", 0.4211, 0.8067, 0.6959], ["O", 0.5408, 0.5206, 0.5121], ["N", 0.5258, 0.8713, 0.8332], ["Zn", 0.8403, 0.6025, 0.6714], ["Zn", 0.6941, 0.4525, 0.9068], ["Zn", 0.3502, 0.1165, 0.4589], ["Zn", 0.1631, 0.1303, 0.6133], ["O", 0.0348, 0.2303, 0.9603], ["Zn", 0.3677, 0.7795, 0.8378], ["O", 0.2112, 0.6531, 0.7362], ["Zn", 0.5133, 0.6235, 0.4659], ["O", 0.3127, 0.2128, 0.5068], ["N", 0.0667, 0.4947, 0.4399], ["Zn", 0.9506, 0.5583, 0.4784], ["O", 0.3335, 0.1368, 0.6363], ["Hf", 0.9036, 0.9594, 0.6955], ["Zn", 0.5581, 0.5172, 0.6714], ["Zn", 0.9348, 0.8728, 0.616], ["Zn", 0.1591, 0.3322, 0.4676], ["Zn", 0.8367, 0.0417, 0.5387], ["N", 0.7339, 0.7297, 0.7875], ["Zn", 0.7205, 0.3201, 0.5256], ["Hf", 0.3394, 0.0093, 0.7609], ["N", 0.1137, 0.3721, 0.7188], ["O", 0.0244, 0.7503, 0.8041], ["Zn", 0.3448, 0.4857, 0.617], ["N", 0.8115, 0.4236, 0.4865], ["Zn", 0.1761, 0.4593, 0.9041], ["Zn", 0.6755, 0.811, 0.6572], ["O", 0.1175, 0.6294, 0.9912], ["Zn", 0.0431, 0.264, 0.6828], ["Zn", 0.5519, 0.5278, 0.5714], ["Zn", 0.241, 0.5433, 0.4409], ["Zn", 0.0867, 0.3395, 0.8271], ["O", 0.2557, 0.3676, 0.8575], ["Zn", 0.8813, 0.6215, 0.8886], ["O", 0.932, 0.5759, 0.7183], ["O", 0.5489, 0.6928, 0.6768], ["Zn", 0.1221, 0.7133, 0.9127], ["O", 0.4007, 0.1117, 0.8066], ["Zn", 0.8408, 0.6802, 0.748], ["Hf", 0.4187, 0.3605, 0.516], ["O", 0.7237, 0.9835, 0.6836], ["Zn", 0.1957, 0.9338, 0.6737], ["Hf", 0.5337, 0.0576, 0.8498], ["N", 0.0463, 0.4725, 0.5566], ["N", 0.576, 0.8917, 0.6167], ["O", 0.7022, 0.4459, 0.5705], ["Zn", 0.5374, 0.2703, 0.9114], ["O", 0.9397, 0.2721, 0.8486], ["N", 0.2654, 0.7913, 0.8868], ["N", 0.6863, 0.9477, 0.5193], ["O", 0.9563, 0.8442, 0.7359], ["Zn", 0.8298, 0.8332, 0.4919], ["O", 0.7264, 0.4744, 0.6612], ["Zn", 0.6016, 0.1757, 0.4547], ["Zn", 0.1888, 0.718, 0.6233], ["Zn", 0.7433, 0.4807, 0.4377], ["O", 0.7815, 0.4998, 0.8586], ["Zn", 0.0823, 0.4132, 0.6063], ["Zn", 0.2611, 0.536, 0.7766], ["N", 0.6275, 0.6049, 0.4176], ["O", 0.8498, 0.7802, 0.6614], ["Zn", 0.3431, 0.8297, 0.932], ["Zn", 0.1567, 0.5256, 0.6945], ["O", 0.4443, 0.058, 0.5655], ["O", 0.0336, 0.9715, 0.6567], ["Zn", 0.5806, 0.8251, 0.7806], ["O", 0.2877, 0.2671, 0.4308], ["O", 0.4253, 0.1633, 0.8854], ["Zn", 0.2844, 0.0697, 0.5369], ["Zn", 0.8679, 0.8747, 0.9272], ["O", 0.8502, 0.218, 0.552], ["O", 0.7118, 0.2754, 0.8971], ["O", 0.7162, 0.524, 0.9569], ["Zn", 0.3815, 0.2477, 0.6771], ["O", 0.9559, 0.9581, 0.4307], ["N", 0.4198, 0.6238, 0.5884], ["O", 0.3721, 0.8774, 0.4007], ["O", 0.7852, 0.9885, 0.9622], ["O", 0.5979, 0.4283, 0.8169], ["O", 0.8396, 0.3576, 0.7789], ["O", 0.2207, 0.0437, 0.9575], ["O", 0.5068, 0.455, 0.8927], ["Zn", 0.4684, 0.745, 0.6233], ["Zn", 0.7289, 0.5581, 0.5173], ["N", 0.864, 0.6742, 0.5135], ["Zn", 0.6638, 0.6911, 0.9399], ["Zn", 0.2601, 0.1822, 0.8371], ["Zn", 0.6299, 0.8892, 0.5662], ["O", 0.0397, 0.7556, 0.5931], ["Zn", 0.703, 0.3628, 0.6189], ["O", 0.871, 0.3763, 0.9897], ["Zn", 0.7574, 0.1068, 0.9156], ["Zn", 0.9146, 0.176, 0.6019], ["O", 0.1773, 0.5415, 0.6389], ["N", 0.3758, 0.8721, 0.982], ["O", 0.1846, 0.9591, 0.7296], ["Zn", 0.0612, 0.611, 0.8346], ["Zn", 0.7469, 0.0881, 0.7855], ["N", 0.3114, 0.8298, 0.6494], ["Zn", 0.6519, 0.8313, 0.8704], ["O", 0.2608, 0.8721, 0.7948], ["O", 0.9744, 0.9511, 0.5135], ["Zn", 0.6755, 0.0456, 0.6276], ["O", 0.4165, 0.5046, 0.4307], ["N", 0.2104, 0.7347, 0.5246], ["N", 0.5025, 0.0356, 0.44], ["O", 0.272, 0.4608, 0.4948], ["O", 0.4209, 0.4132, 0.6636], ["Zn", 0.9708, 0.0898, 0.8503], ["N", 0.8663, 0.3818, 0.4052], ["O", 0.5085, 0.6764, 0.9622], ["N", 0.0447, 0.2533, 0.6287], ["N", 0.0275, 0.2248, 0.4862], ["Zn", 0.0501, 0.1047, 0.9258], ["Hf", 0.0627, 0.0496, 0.4693], ["N", 0.7681, 0.7494, 0.9016], ["Zn", 0.4359, 0.4939, 0.9438], ["O", 0.0967, 0.4874, 0.7965], ["O", 0.664, 0.1692, 0.8293], ["O", 0.932, 0.1374, 0.7175], ["Zn", 0.3779, 0.7072, 0.5409], ["O", 0.0117, 0.7956, 0.9524], ["Zn", 0.9837, 0.4374, 0.7527], ["Zn", 0.8909, 0.2855, 0.4558], ["Zn", 0.1082, 0.862, 0.5472], ["O", 0.2338, 0.9897, 0.4836], ["O", 0.6296, 0.0026, 0.8945], ["N", 0.2652, 0.4848, 0.9503], ["O", 0.3628, 0.1739, 0.7282], ["Zn", 0.5795, 0.898, 0.4716], ["Hf", 0.4221, 0.446, 0.8377], ["Zn", 0.2743, 0.8106, 0.4775], ["Zn", 0.1697, 0.5639, 0.528], ["N", 0.8977, 0.0212, 0.8032], ["N", 0.6432, 0.1712, 0.7473], ["Zn", 0.9613, 0.6328, 0.5574], ["Zn", 0.5967, 0.0264, 0.7203], ["N", 0.1507, 0.0984, 0.8744], ["O", 0.7268, 0.8138, 0.4429], ["O", 0.4089, 0.3625, 0.5734], ["Zn", 0.7926, 0.2552, 0.7352], ["Zn", 0.498, 0.2559, 0.7669], ["Zn", 0.5729, 0.0895, 0.5271], ["Zn", 0.1941, 0.9368, 0.8724], ["N", 0.1208, 0.109, 0.4102], ["Zn", 0.6907, 0.5805, 0.8134], ["O", 0.6199, 0.2106, 0.6241], ["Zn", 0.0129, 0.1064, 0.7694], ["Zn", 0.287, 0.1264, 0.9151], ["O", 0.3632, 0.6056, 0.8209], ["O", 0.2323, 0.7202, 0.4307], ["O", 0.4878, 0.3162, 0.9624], ["O", 0.1491, 0.1961, 0.7901], ["Zn", 0.4613, 0.2104, 0.5979], ["Hf", 0.129, 0.7995, 0.7596], ["Zn", 0.9798, 0.333, 0.5288], ["N", 0.48, 0.9043, 0.7391], ["N", 0.0487, 0.575, 0.8874], ["Zn", 0.3869, 0.9679, 0.6135], ["O", 0.4582, 0.7734, 0.4906], ["O", 0.9127, 0.0287, 0.9002], ["O", 0.8376, 0.0128, 0.6002], ["Hf", 0.7714, 0.3255, 0.8345], ["O", 0.7471, 0.1939, 0.4274], ["O", 0.3695, 0.3774, 0.7823], ["O", 0.1857, 0.0013, 0.577]]}, "structure_after_r2scan": {"lattice_angstrom": [[10.88, 0.0, 0.0], [0.0, 10.88, 0.0], [0.0, 0.0, 34.858]], "sites_fractional": [["Si", 0.0157, 0.0097, 0.3888], ["Si", 0.2251, 0.2104, 0.3919], ["Si", 0.9954, 0.4725, 0.3957], ["Si", 0.2733, 0.7667, 0.3881], ["Si", 0.4785, 0.9797, 0.3928], ["Si", 0.7783, 0.2627, 0.3866], ["Si", 0.5087, 0.5194, 0.3918], ["Si", 0.7189, 0.7283, 0.4018], ["Si", 0.1292, 0.3677, 0.3528], ["Si", 0.3744, 0.1195, 0.3511], ["Si", 0.1233, 0.8682, 0.3507], ["Si", 0.3801, 0.6262, 0.3491], ["Si", 0.6183, 0.3697, 0.3539], ["Si", 0.8803, 0.1201, 0.3484], ["Si", 0.6262, 0.8691, 0.3555], ["Si", 0.8777, 0.6271, 0.359], ["Si", 0.003, 0.2507, 0.3116], ["Si", 0.248, 0.9965, 0.3122], ["Si", 0.9944, 0.745, 0.3137], ["Si", 0.2499, 0.4972, 0.313], ["Si", 0.4976, 0.2484, 0.3128], ["Si", 0.7474, 0.9951, 0.3133], ["Si", 0.5037, 0.7539, 0.312], ["Si", 0.7499, 0.5023, 0.316], ["Si", 0.125, 0.125, 0.2731], ["Si", 0.375, 0.375, 0.2731], ["Si", 0.125, 0.625, 0.2731], ["Si", 0.375, 0.875, 0.2731], ["Si", 0.625, 0.125, 0.2731], ["Si", 0.875, 0.375, 0.2731], ["Si", 0.625, 0.625, 0.2731], ["Si", 0.875, 0.875, 0.2731], ["Si", 0.0, 0.0, 0.2341], ["Si", 0.25, 0.25, 0.2341], ["Si", 0.0, 0.5, 0.2341], ["Si", 0.25, 0.75, 0.2341], ["Si", 0.5, 0.0, 0.2341], ["Si", 0.75, 0.25, 0.2341], ["Si", 0.5, 0.5, 0.2341], ["Si", 0.75, 0.75, 0.2341], ["Si", 0.125, 0.375, 0.1951], ["Si", 0.375, 0.125, 0.1951], ["Si", 0.125, 0.875, 0.1951], ["Si", 0.375, 0.625, 0.1951], ["Si", 0.625, 0.375, 0.1951], ["Si", 0.875, 0.125, 0.1951], ["Si", 0.625, 0.875, 0.1951], ["Si", 0.875, 0.625, 0.1951], ["Si", 0.0, 0.25, 0.1561], ["Si", 0.25, 0.0, 0.1561], ["Si", 0.0, 0.75, 0.1561], ["Si", 0.25, 0.5, 0.1561], ["Si", 0.5, 0.25, 0.1561], ["Si", 0.75, 0.0, 0.1561], ["Si", 0.5, 0.75, 0.1561], ["Si", 0.75, 0.5, 0.1561], ["Si", 0.125, 0.125, 0.117], ["Si", 0.375, 0.375, 0.117], ["Si", 0.125, 0.625, 0.117], ["Si", 0.375, 0.875, 0.117], ["Si", 0.625, 0.125, 0.117], ["Si", 0.875, 0.375, 0.117], ["Si", 0.625, 0.625, 0.117], ["Si", 0.875, 0.875, 0.117], ["Si", 0.9987, 0.0039, 0.077], ["Si", 0.2484, 0.2519, 0.077], ["Si", 0.9968, 0.5043, 0.0764], ["Si", 0.2497, 0.7508, 0.0778], ["Si", 0.4979, 0.002, 0.0787], ["Si", 0.7525, 0.251, 0.0776], ["Si", 0.4985, 0.5022, 0.077], ["Si", 0.7485, 0.7511, 0.0771], ["Si", 0.1271, 0.3805, 0.0372], ["Si", 0.3744, 0.1262, 0.0387], ["Si", 0.1272, 0.8812, 0.0392], ["Si", 0.3744, 0.6273, 0.0371], ["Si", 0.6263, 0.3774, 0.0388], ["Si", 0.8798, 0.1319, 0.0359], ["Si", 0.6234, 0.8796, 0.0393], ["Si", 0.8719, 0.6332, 0.0352], ["Si", 0.9853, 0.2828, 0.9964], ["Si", 0.2697, 0.9847, 0.9996], ["Si", 0.0238, 0.7442, 0.999], ["Si", 0.226, 0.5267, 0.997], ["Si", 0.5206, 0.232, 0.0018], ["Si", 0.7265, 0.0266, 0.0018], ["Si", 0.4765, 0.779, 0.0011], ["Si", 0.7675, 0.4793, 0.9985], ["Zn", 0.8785, 0.8212, 0.8031], ["O", 0.6246, 0.1313, 0.9877], ["N", 0.5797, 0.233, 0.5049], ["Zn", 0.2488, 0.2647, 0.7501], ["Zn", 0.4286, 0.7846, 0.696], ["O", 0.5459, 0.5086, 0.5115], ["N", 0.5437, 0.8433, 0.8312], ["Zn", 0.8554, 0.5788, 0.6716], ["Zn", 0.6933, 0.4373, 0.907], ["Zn", 0.3579, 0.1024, 0.4584], ["Zn", 0.1724, 0.1148, 0.6146], ["O", 0.0434, 0.2578, 0.9526], ["Zn", 0.3863, 0.7522, 0.837], ["O", 0.2219, 0.6302, 0.7369], ["Zn", 0.5162, 0.6119, 0.4653], ["O", 0.3198, 0.202, 0.5059], ["N", 0.0665, 0.4946, 0.439], ["Zn", 0.9547, 0.5504, 0.4788], ["O", 0.3434, 0.119, 0.6361], ["Hf", 0.9144, 0.9345, 0.697], ["Zn", 0.5707, 0.4947, 0.6716], ["Zn", 0.9447, 0.8539, 0.6166], ["Zn", 0.1834, 0.305, 0.4738], ["Zn", 0.8438, 0.0267, 0.5386], ["N", 0.7486, 0.702, 0.7861], ["Zn", 0.7311, 0.3055, 0.5245], ["Hf", 0.3462, 0.9886, 0.7615], ["N", 0.1286, 0.3464, 0.7191], ["O", 0.035, 0.7163, 0.8052], ["Zn", 0.3511, 0.4702, 0.6186], ["N", 0.8135, 0.4151, 0.4851], ["Zn", 0.1075, 0.3993, 0.923], ["Zn", 0.6861, 0.7895, 0.658], ["O", 0.119, 0.6302, 0.9922], ["Zn", 0.053, 0.2402, 0.6836], ["Zn", 0.5575, 0.5099, 0.5726], ["Zn", 0.2419, 0.5303, 0.441], ["Zn", 0.1119, 0.3187, 0.834], ["O", 0.2845, 0.3168, 0.8521], ["Zn", 0.9021, 0.6013, 0.8922], ["O", 0.9539, 0.5475, 0.7171], ["O", 0.5575, 0.6712, 0.6759], ["Zn", 0.1997, 0.6253, 0.9102], ["O", 0.4209, 0.0838, 0.8066], ["Zn", 0.863, 0.6522, 0.7482], ["Hf", 0.4313, 0.3495, 0.5165], ["O", 0.7352, 0.9605, 0.6838], ["Zn", 0.2045, 0.9125, 0.6741], ["Hf", 0.5522, 0.0287, 0.8496], ["N", 0.0553, 0.4566, 0.5571], ["N", 0.5881, 0.8729, 0.6169], ["O", 0.7097, 0.4318, 0.5699], ["Zn", 0.5518, 0.2358, 0.9123], ["O", 0.959, 0.2484, 0.8491], ["N", 0.2938, 0.7572, 0.8872], ["N", 0.6923, 0.9347, 0.5189], ["O", 0.9684, 0.8171, 0.7368], ["Zn", 0.8344, 0.8191, 0.4926], ["O", 0.7391, 0.4549, 0.6601], ["Zn", 0.6108, 0.1625, 0.4552], ["Zn", 0.1997, 0.6996, 0.6232], ["Zn", 0.7424, 0.4738, 0.4377], ["O", 0.7932, 0.478, 0.8606], ["Zn", 0.0875, 0.3988, 0.6078], ["Zn", 0.2753, 0.5105, 0.7754], ["N", 0.6289, 0.5994, 0.4154], ["O", 0.8607, 0.757, 0.6615], ["Zn", 0.372, 0.8077, 0.9326], ["Zn", 0.1505, 0.5079, 0.6959], ["O", 0.4445, 0.0409, 0.5656], ["O", 0.0411, 0.9507, 0.6575], ["Zn", 0.5939, 0.7985, 0.7784], ["O", 0.297, 0.2565, 0.4306], ["O", 0.4463, 0.1155, 0.8891], ["Zn", 0.2865, 0.0594, 0.5367], ["Zn", 0.8719, 0.8636, 0.9275], ["O", 0.8588, 0.2027, 0.5517], ["O", 0.7229, 0.2579, 0.8987], ["O", 0.7079, 0.5174, 0.9564], ["Zn", 0.3898, 0.2284, 0.6781], ["O", 0.9589, 0.952, 0.4286], ["N", 0.4234, 0.6071, 0.5878], ["O", 0.3726, 0.874, 0.3986], ["O", 0.7768, 0.9756, 0.9616], ["O", 0.6143, 0.4023, 0.817], ["O", 0.8529, 0.335, 0.7805], ["O", 0.2103, 0.0555, 0.9615], ["O", 0.5095, 0.4187, 0.8917], ["Zn", 0.4777, 0.7251, 0.6233], ["Zn", 0.7358, 0.5441, 0.5191], ["N", 0.8695, 0.6619, 0.5152], ["Zn", 0.6759, 0.6894, 0.9396], ["Zn", 0.2723, 0.1389, 0.8367], ["Zn", 0.6417, 0.8719, 0.5661], ["O", 0.0512, 0.7395, 0.593], ["Zn", 0.7163, 0.3434, 0.6178], ["O", 0.8762, 0.3824, 0.9863], ["Zn", 0.7671, 0.0901, 0.9158], ["Zn", 0.9209, 0.1575, 0.6021], ["O", 0.1838, 0.5247, 0.6402], ["N", 0.3724, 0.8808, 0.9818], ["O", 0.1947, 0.93, 0.7297], ["Zn", 0.0708, 0.5758, 0.8357], ["Zn", 0.7618, 0.0623, 0.7873], ["N", 0.3218, 0.8132, 0.6484], ["Zn", 0.6727, 0.8003, 0.8667], ["O", 0.2729, 0.8467, 0.7956], ["O", 0.9775, 0.9373, 0.5113], ["Zn", 0.6892, 0.0263, 0.6288], ["O", 0.4186, 0.4967, 0.4293], ["N", 0.2178, 0.7228, 0.5242], ["N", 0.5097, 0.025, 0.4391], ["O", 0.2807, 0.448, 0.4945], ["O", 0.435, 0.3893, 0.662], ["Zn", 0.9866, 0.062, 0.8525], ["N", 0.8699, 0.3792, 0.4034], ["O", 0.5212, 0.7164, 0.9595], ["N", 0.0496, 0.2366, 0.6292], ["N", 0.0349, 0.2132, 0.4856], ["Zn", 0.0623, 0.0921, 0.9296], ["Hf", 0.0646, 0.0367, 0.4688], ["N", 0.7878, 0.7289, 0.9004], ["Zn", 0.4012, 0.43, 0.9347], ["O", 0.1148, 0.4546, 0.7974], ["O", 0.68, 0.148, 0.8303], ["O", 0.9442, 0.1095, 0.7193], ["Zn", 0.3862, 0.6943, 0.5403], ["O", 0.0029, 0.8016, 0.9573], ["Zn", 0.9997, 0.404, 0.7548], ["Zn", 0.9058, 0.2875, 0.4548], ["Zn", 0.115, 0.849, 0.5473], ["O", 0.237, 0.9792, 0.4817], ["O", 0.6615, 0.9717, 0.8901], ["N", 0.2499, 0.4904, 0.949], ["O", 0.3772, 0.1463, 0.7271], ["Zn", 0.5866, 0.8874, 0.4711], ["Hf", 0.4349, 0.4146, 0.8347], ["Zn", 0.2801, 0.7997, 0.4772], ["Zn", 0.1797, 0.5508, 0.5292], ["N", 0.9131, 0.9935, 0.8051], ["N", 0.6583, 0.1448, 0.7482], ["Zn", 0.9692, 0.6171, 0.5586], ["Zn", 0.607, 0.002, 0.7213], ["N", 0.1663, 0.0619, 0.8761], ["O", 0.7346, 0.8025, 0.4426], ["O", 0.4202, 0.3476, 0.5733], ["Zn", 0.807, 0.2304, 0.7371], ["Zn", 0.5145, 0.2315, 0.7655], ["Zn", 0.5763, 0.0745, 0.5286], ["Zn", 0.2031, 0.8962, 0.8763], ["N", 0.1227, 0.1057, 0.4081], ["Zn", 0.7078, 0.5558, 0.8141], ["O", 0.6335, 0.19, 0.6209], ["Zn", 0.028, 0.0756, 0.7709], ["Zn", 0.3017, 0.0884, 0.9163], ["O", 0.3722, 0.5762, 0.8209], ["O", 0.2382, 0.7115, 0.43], ["O", 0.4699, 0.2832, 0.96], ["O", 0.1757, 0.1498, 0.7873], ["Zn", 0.4694, 0.1949, 0.5983], ["Hf", 0.1414, 0.7732, 0.7616], ["Zn", 0.9925, 0.3142, 0.5303], ["N", 0.4875, 0.8811, 0.7389], ["N", 0.0614, 0.5327, 0.8886], ["Zn", 0.4081, 0.9526, 0.616], ["O", 0.4641, 0.7628, 0.4897], ["O", 0.9271, 0.021, 0.9039], ["O", 0.8473, 0.9924, 0.5989], ["Hf", 0.7878, 0.3032, 0.8368], ["O", 0.7531, 0.191, 0.4272], ["O", 0.3899, 0.3557, 0.7779], ["O", 0.173, 0.9998, 0.5735]]}, "definitions": "The barrier for holes is the channel's valence edge less the insulator's, and that for electrons is the insulator's conduction edge less the channel's. By our own rule, the glass's valence edge passes over one filled level for every 20 anions, which in oxides usually puts it 0.2 to 0.7 eV under the highest, and with nitrogen can put it further. Its conduction edge passes over up to as many empty levels that are spread over fewer than ten atoms.", "notes_on_the_results": {"why_null": "Most of this design's stacks have no gap, so charge can cross their interfaces and pin the line-up. The mean barriers are left null, as are those of each stack with no gap."}, "run_times": ["r²SCAN and HSE06 on the channel's crystal in our DFT code (8 atoms): 26 s on 16 vCPUs (Intel Xeon).", "melt, quench and vibrations of the glass with PET-MAD, 6 runs (137 atoms): 4,224 to 4,928 s each on 4 vCPUs (AMD EPYC).", "r²SCAN relaxation of the glass in our DFT code, 6 runs (137 atoms): 368 to 1,154 s each on 16 vCPUs (AMD EPYC, Intel Xeon).", "levels of the glass in our DFT code, once with HSE06 and twice with dielectric-dependent PBE0, 6 runs (137 atoms): 830 to 1,463 s each on 16 vCPUs (AMD EPYC, Intel Xeon).", "melt and quench of the insulator on the channel with PET-MAD, 10 runs (260 atoms): 600 to 1,435 s each on 16 vCPUs (AMD EPYC, Intel Xeon).", "r²SCAN relaxation of the stack in our DFT code, 10 runs (260 atoms): 284 to 438 s each on 16 vCPUs (AMD EPYC, Intel Xeon)."]}